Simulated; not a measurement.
{"formula": "CaIrIn", "space_group": "P-62m", "property": "relaxed structure and formation energy", "method": {"name": "r²SCAN", "program": "our DFT code", "known_error": "On alloys and other crystals with few anions or none in our tests, it missed measured formation enthalpies by 0.05 eV per atom and volumes by 1.5% on average. Its competing phases and elements may have used any of our builds. Put on one zero, their energies agreed within 0.13 meV per atom in nine of ten, but about one magnetic run in fifty ended in another state."}, "notes": ["A learned potential took the relaxation's first steps, and DFT finished it. No distortion of lower symmetry was looked for, except any that an order of spins or orbitals brings, so the crystal may be unstable against one.", "The values with spin–orbit coupling rest on a further run, with no atom moved. All the others leave it out. In our tests on six compounds, our DFT code and VASP differed by 0.01 eV per atom on average in the coupling's effect on the formation energy.", "The hull is built from a list of measured and predicted phases of these elements, in the same method. Most of those were relaxed by a learned potential and then loosely by DFT, which in a few left the potential's cell as it was.", "In our tests the cohesive energies of 22 transition metals missed by 0.4 eV per atom on average, and a compound carries its elements' errors in proportion.", "The states at the Fermi level are averaged over about 0.1 eV.", "A label such as Ir1 counts that element's sites, in the structure's order.", "The formation energy is relative to fcc Ca, fcc Ir and tetragonal In."], "structure": {"cell": {"a": 7.251, "c": 4.259}, "sites": [["Ca", "3f", 0.4135, 0, 0], ["Ir", "1a", 0, 0, 0], ["Ir", "2d", "1/3", "2/3", 0.5], ["In", "3g", 0.7471, 0, 0.5]], "relaxed_in": "r²SCAN", "before_relaxation": {"source": "a calculated one from the Alexandria database", "space_group": "P-62m", "cell": {"a": 7.303, "c": 4.299}, "sites": [["Ca", "3f", 0.4136, 0, 0], ["Ir", "1a", 0, 0, 0], ["Ir", "2d", "1/3", "2/3", 0.5], ["In", "3g", 0.7468, 0, 0.5]]}}, "values": {"formation_energy_eV_per_atom": -0.505, "energy_above_hull_meV_per_atom": 64, "cohesive_energy_eV_per_atom": 4.37, "band_gap_eV": 0.0, "states_at_fermi_level_per_eV_per_atom": 0.38, "unenhanced_sommerfeld_coefficient_mJ_per_K2_per_mol_of_atoms": 0.9, "density_g_per_cm3": 8.92, "volume_Å3_per_atom": 21.55, "magnetic_order": "none", "formation_energy_with_spin_orbit_eV_per_atom": -0.479, "band_gap_with_spin_orbit_eV": 0.0, "states_at_fermi_level_with_spin_orbit_per_eV_per_atom": 0.42, "dimensions_of_bonding": 3, "is_polar": false, "nearest_neighbours_Å": {"Ir–In": 2.76, "Ca–Ir": 3.0}, "neighbours": {"Ca": "5 Ir (1 at 3.00 and 4 at 3.05 Å) and 6 In (2 at 3.22 and 4 at 3.37 Å)", "Ir1": "6 In at 2.81 Å and 3 Ca at 3.00 Å", "Ir2": "3 In at 2.76 Å and 6 Ca at 3.05 Å", "In": "4 Ir (2 at 2.76 and 2 at 2.81 Å), 2 In at 3.18 Å and 6 Ca (2 at 3.22 and 4 at 3.37 Å)"}, "shortest_distances_of_other_pairs_Å": {"Ca–Ca": 3.78}, "lowest_mixture_of_other_formulas": [{"formula": "CaIn2", "space_group": "P6_3/mmc", "share_of_atoms": 0.5, "formation_energy_eV_per_atom": -0.594, "structure_is_from": "the Materials Project"}, {"formula": "CaIr2", "space_group": "P6_3/mmc", "share_of_atoms": 0.5, "formation_energy_eV_per_atom": -0.545, "structure_is_by_analogy": true}], "energy_above_that_mixture_meV_per_atom": 64}, "notes_on_the_results": {"notes": ["Another structure of this formula, one built by analogy with a form of CaRhIn, in space group Pnma, lies 24 meV per atom below the crystal. That structure has a formation energy of −0.529 eV per atom and 21.8 Å³ per atom, and is listed with 12 atoms in its primitive cell. On its own mesh of k-points, that structure's gap is zero in r²SCAN.", "No lower state came from starting with parallel spins."]}, "run_times": {"relaxation_and_ground_state": ["The learned potential PET-MAD, first guess at the structure, which DFT may not use (9 atoms): 15 s on 4 vCPUs (Intel Xeon).", "Our DFT code, r²SCAN single point, 5 runs (9 atoms): from 11 s (200 k-points, light settings) to 35 s (588 k-points) on 4 vCPUs (Intel Xeon), summing to 2.0 min.", "Our DFT code, r²SCAN relaxation (9 atoms, 225 k-points, 4 steps): 31 s on 4 vCPUs (Intel Xeon).", "Our DFT code, r²SCAN relaxation (9 atoms, 588 k-points, 5 steps): 7 s on 16 vCPUs (AMD EPYC).", "Our DFT code, r²SCAN single point with band energies (9 atoms, 324 k-points, bands at 120 k-points): 21 s on 16 vCPUs (Intel Xeon).", "Our DFT code, r²SCAN single point with density of states (9 atoms, 112 k-points, 896-point k-mesh for the density of states): 29 s on 4 vCPUs (Intel Xeon).", "Our DFT code, r²SCAN+SOC single point with density of states (9 atoms, 112 k-points, 896-point k-mesh for the density of states): 15 s on 16 vCPUs (AMD EPYC).", "Together these used 25 vCPU-minutes."]}}